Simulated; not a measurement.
{"formula": "LaRh3PtB", "space_group": "P6/mmm", "property": "Bader charges", "method": {"name": "r²SCAN, with Bader's analysis of the density", "program": "our DFT code", "known_error": "In our tests on over 100 crystals, our DFT code's and VASP's mean charges of an element differed by 0.01 e in the median, and by about 0.3 e at most, in perchlorates, where our DFT code's match a calculation with all the electrons."}, "notes": ["Sites are numbered by element in the order of the structure's list, and are given only where an element's atoms differ by 0.05 e or more.", "A Bader charge is not an oxidation state: in a salt it's usually smaller, and in an alloy it also counts how the atoms share the space.", "Our own script averages the atoms' charges, and gives any maximum of the density on a bond between two like atoms of a non-metal or metalloid to those atoms.", "Electrons between the atoms, as in an electride, count as an atom's unless the density has a maximum there.", "The values leave out spin–orbit coupling."], "structure": {"cell": {"a": 5.444, "c": 7.421}, "sites": [["La", "1a", 0, 0, 0], ["La", "1b", 0, 0, 0.5], ["Rh", "6i", 0.5, 0, 0.3018], ["Pt", "2c", "1/3", "2/3", 0], ["B", "2d", "1/3", "2/3", 0.5]], "relaxed_in": "r²SCAN", "starting_structure": "a calculated one, made by putting other elements into a structure from the Materials Project or the Crystallography Open Database and relaxing it with the learned potential PET-OMat"}, "values": {"mean_charges_e": {"La": 1.63, "Rh": -0.32, "Pt": -0.67, "B": 0.01}, "charges_of_unlike_sites_e": {"La1": 1.67, "La2": 1.58}, "mean_basin_volumes_Å3": {"La": 19.6, "Rh": 16.3, "Pt": 19.7, "B": 7.0}}, "ground_state": {"method": "r²SCAN", "program": "our DFT code", "energy_above_hull_meV_per_atom": 0, "magnetic_order": "none"}, "run_times": {"this_property": ["Our DFT code, r²SCAN single point with Bader charges (12 atoms, 567 k-points): 34 s on 4 vCPUs (AMD EPYC)."]}}